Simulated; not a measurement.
{"formula": "Sc2Ga2Sn", "space_group": "P4/mbm", "property": "Bader charges", "method": {"name": "r²SCAN, with Bader's analysis of the density", "program": "our DFT code", "known_error": "In our tests on over 100 crystals, our DFT code's and VASP's mean charges of an element differed by 0.01 e in the median, and by about 0.3 e at most, in perchlorates, where our DFT code's match a calculation with all the electrons."}, "notes": ["A Bader charge is not an oxidation state: in a salt it's usually smaller, and in an alloy it also counts how the atoms share the space.", "Our own script averages the atoms' charges, and gives any maximum of the density on a bond between two like atoms of a non-metal or metalloid to those atoms.", "Electrons between the atoms, as in an electride, count as an atom's unless the density has a maximum there.", "The values leave out spin–orbit coupling."], "structure": {"cell": {"a": 6.951, "c": 4.11}, "sites": [["Sc", "4g", 0.1724, 0.6724, 0], ["Ga", "4h", 0.3761, 0.8761, 0.5], ["Sn", "2b", 0, 0, 0.5]], "relaxed_in": "r²SCAN", "starting_structure": "a calculated one from the Alexandria database"}, "values": {"mean_charges_e": {"Sc": 1.46, "Ga": -1.14, "Sn": -0.65}, "mean_basin_volumes_Å3": {"Sc": 12.5, "Ga": 22.9, "Sn": 28.3}}, "ground_state": {"method": "r²SCAN", "program": "our DFT code", "energy_above_hull_meV_per_atom": 35, "magnetic_order": "none"}, "run_times": {"this_property": ["Our DFT code, r²SCAN single point with Bader charges (10 atoms, 432 k-points): 32 s on 4 vCPUs (AMD EPYC)."]}}